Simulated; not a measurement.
{"formula": "Pt2InGe", "space_group": "Pbcm", "property": "Bader charges", "method": {"name": "r²SCAN, with Bader's analysis of the density", "program": "our DFT code", "known_error": "In our tests on over 100 crystals, our DFT code's and VASP's mean charges of an element differed by 0.01 e in the median, and by about 0.3 e at most, in perchlorates, where our DFT code's match a calculation with all the electrons."}, "notes": ["Sites are numbered by element in the order of the structure's list, and are given only where an element's atoms differ by 0.05 e or more.", "A Bader charge is not an oxidation state: in a salt it's usually smaller, and in an alloy it also counts how the atoms share the space.", "Our own script averages the atoms' charges, and gives any maximum of the density on a bond between two like atoms of a non-metal or metalloid to those atoms.", "Electrons between the atoms, as in an electride, count as an atom's unless the density has a maximum there.", "The values leave out spin–orbit coupling."], "values": {"mean_charges_e": {"Pt": -0.77, "In": 0.87, "Ge": 0.66}, "charges_of_unlike_sites_e": {"Pt1": -0.71, "Pt2": -0.82}, "mean_basin_volumes_Å3": {"Pt": 21.2, "In": 17.5, "Ge": 13.9}}, "structure": {"cell": {"a": 7.671, "b": 7.006, "c": 5.485}, "sites": [["Pt", "4c", 0.0986, 0.25, 0], ["Pt", "4c", 0.663, 0.25, 0], ["In", "4d", 0.3831, 0.0914, 0.25], ["Ge", "4d", 0.1238, 0.5575, 0.25]], "relaxed_in": "r²SCAN", "starting_structure": "a calculated one from the Alexandria database"}, "ground_state": {"method": "r²SCAN", "program": "our DFT code", "energy_above_hull_meV_per_atom": 1, "magnetic_order": "none"}, "run_times": {"this_property": ["Our DFT code, r²SCAN single point with Bader charges (16 atoms, 300 k-points): 28 s on 16 vCPUs (Intel Xeon)."]}}